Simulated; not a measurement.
{"formula": "CaZnGe", "space_group": "P6_3/mmc", "property": "dilute substitutional solute", "of": {"solute": "Nb"}, "method": {"name": "r²SCAN supercell, relaxed in a fixed cell and corrected for its strain", "program": "dft", "known_error": "In pure non-magnetic metals, plain r²SCAN missed 22 measured heats of solution by 0.13 eV on average and up to 0.5, 32 changes of volume by 0.6 Å³ and up to 3.8, with transition metals' the worst, and 18 bindings with a vacancy by 0.07 eV and up to 0.2, and all three heats at saturation were 0.3 to 0.7 eV too high; no compound was checked."}, "notes": ["One atom of Nb took the place of one of Ca or Zn or Ge in a supercell of 48 atoms that repeats every 11.1 Å, and the atoms were relaxed in the fixed cell. Each of three unlike sites was calculated."], "caution": "The crystal's structure or ground state is in some doubt; see the notes after the results.", "values": {"replaces": "Ca", "heat_of_solution_from_its_element_eV": 1.18, "chemical_potential_of_the_replaced_atom_for_that_heat_from_its_element_eV": -1.78, "heat_of_solution_at_saturation_eV": 2.08, "change_of_volume_Å3_per_solute_atom": -17.2, "solute_moment_μB": 1.8}, "structure": {"cell": {"a": 4.256, "c": 8.267}, "sites": [["Ca", "2a", 0, 0, 0], ["Zn", "2c", "1/3", "2/3", 0.25], ["Ge", "2d", "1/3", "2/3", 0.75]], "relaxed_in": "r²SCAN", "starting_structure": "a calculated one from the Materials Project"}, "ground_state": {"method": "r²SCAN", "program": "dft", "energy_above_hull_meV_per_atom": 0, "magnetic_order": "none"}, "notes_on_the_results": {"notes": ["Its heat of solution on Ca is 1.18 eV, counted from bcc Nb (space group Im-3m). That is for the growth of the host that favours the solute most, with a chemical potential, counted from the element at 0 K, of −1.78 eV for Ca, in equilibrium with elemental Ge and solid Ca₂Zn₆Ge₃ from OQMD. The heat would be 2.02 eV on Zn and 3.82 eV on Ge, in the growth that favours each. So those differences needn't be site preferences. The Nb prefers the site of Ca to that of Zn by 1.11 eV where the host is grown poorest in Ca, and the site of Zn to that of Ca by 0.29 eV where it is poorest in Zn or Ge. At saturation the heat on Ca is 2.08 eV, with chemical potentials, counted from the elements at 0 K, of −0.85 eV for Nb and −1.73 eV for Ca, in equilibrium with solid Ca₄Zn₅₁ from the Materials Project, solid Nb₅Ge₃ from Alexandria and solid NbGe₂ from the Materials Project. That heat depends on how stable solid Nb₅Ge₃ really is, for which only a predicted structure was used. The higher the heat at saturation, the less dissolves.", "With the Nb on Ca, relaxing moves the nearest atoms: 6 Zn by 0.10 Å inwards; 6 Ge by 0.08 Å inwards. The Nb stays on the site, and as nearest neighbours has 6 Zn at 3.11 Å and 6 Ge at 3.13 Å. By the cell's stress and the host's bulk modulus, each atom of Nb would shrink the crystal by 17.2 Å³, or 79% of a mean atom's volume. For the fixed cell's strain, 0.04 eV has been taken off its energy there. For a large misfit, larger cells changed the heats by up to 0.2 eV in our three tests, and may change them by more. The Nb has a moment of 1.76 μB. A real solute's may fluctuate or be screened, which this calculation can't show, and its size and heat depend on it. The cell has a net moment of 2.79 μB, along the solute's.", "On Zn the Nb would change the volume by +4.6 Å³, ends 0.90 Å off the site, has a moment of 0.73 μB, and has 4 Ge at 2.56 to 2.80 Å and 3 Ca at 3.03 Å. On Ge it would change the volume by +11.9 Å³, has a moment of 1.54 μB, and has 3 Zn at 2.58 Å.", "No site between the atoms was calculated. Each cell was relaxed again after the Nb had been pushed 0.3 Å off its place, so that no symmetry could hold it. That lowered the cell's energy by 0.41 eV for the lone Nb on Zn and 0.05 eV for the lone Nb on Ge, and the results above are for those forms. A lower form may still have been missed. Zero-point motion and the entropy of vibrations are left out.", "The remaining notes are on the crystal's structure and ground state.", "Learned potentials relaxed some other structures of this formula and put them higher, and DFT didn't calculate them, so one may still be lower."]}, "run_times": {"this_property": ["Choice of a supercell: 2 s on 16 vCPUs (AMD EPYC).", "r²SCAN single point, 3 runs (6 atoms, 1,152 k-points): 22 to 23 s each on 4 vCPUs (AMD EPYC), summing to 68 s.", "r²SCAN single point, 10 runs (48 atoms, spin-polarised): from 35 s (16 k-points) to 8.7 min (144 k-points) on 16 vCPUs, summing to 28 min.", "r²SCAN relaxation in a fixed cell, 15 runs (48 atoms, 16 k-points): from 22 s (4 steps) to 3.1 min (spin-polarised, 9 steps) on 16 vCPUs (AMD EPYC), summing to 19 min.", "Together these used 13 vCPU-hours.", "Its runs, timed or not, include those on the perfect crystal, but not any shared ones behind its elements' energies and its competing phases."]}}